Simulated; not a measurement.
{"formula": "CrSb2O2Se3", "space_group": "I4/mmm", "property": "relaxed structure and formation energy", "method": {"name": "r²SCAN", "program": "dft", "known_error": "On magnetic metals in our tests, it missed measured formation enthalpies by 0.08 eV per atom and volumes by 2% on average. Its competing phases and elements may have used any of our builds. Put on one zero, their energies agreed within 0.13 meV per atom in nine of ten, but about one magnetic run in fifty ended in another state."}, "notes": ["A learned potential took the relaxation's first steps, and DFT finished it. No distortion of lower symmetry was looked for, except any that an order of spins or orbitals brings, so the crystal may be unstable against one.", "The values with spin–orbit coupling rest on a further run, with no atom moved and the spins started along c. All the others leave it out.", "The hull is built from a list of measured and predicted phases of these elements, in the same method. Most of those were relaxed by a learned potential and then loosely by DFT, which in a few left the potential's cell as it was.", "In our tests the cohesive energies of 22 transition metals missed by 0.4 eV per atom on average, and a compound carries its elements' errors in proportion.", "The states at the Fermi level are averaged over about 0.1 eV.", "A label such as Se1 counts that element's sites, in the structure's order.", "Our list of phases has no other structure of this formula, so none was compared.", "Without a U, r²SCAN can turn an insulating sulfide or selenide with moments into a metal, as r²SCAN did GaV₄S₈ in our tests, though most such metals had no gap in HSE06 either.", "r²SCAN can give a metal moments that are too large, or that the real one lacks, and can choose the wrong order."], "caution": "Some of these results are doubtful; see the notes after them.", "values": {"formation_energy_eV_per_atom": -0.69, "energy_above_hull_meV_per_atom": 373, "cohesive_energy_eV_per_atom": 3.42, "band_gap_eV": 0.0, "states_at_fermi_level_per_eV_per_atom": 0.48, "unenhanced_sommerfeld_coefficient_mJ_per_K2_per_mol_of_atoms": 1.14, "density_g_per_cm3": 6.54, "volume_Å3_per_atom": 17.91, "magnetic_order": "antiferromagnetic", "kind_of_order_is_decided_in_this_method": true, "net_moment_μB_per_formula_unit": 0.0, "formation_energy_with_spin_orbit_eV_per_atom": -0.681, "band_gap_with_spin_orbit_eV": 0.0, "states_at_fermi_level_with_spin_orbit_per_eV_per_atom": 0.48, "dimensions_of_bonding": 3, "is_polar": false, "nearest_neighbours_Å": {"Sb–O": 2.25, "Cr–Se": 2.49}, "neighbours": {"Cr": "6 Se (2 at 2.49 and 4 at 2.62 Å) [CrSe₆ octahedron]", "Sb": "4 O at 2.25 Å and 4 Se at 2.99 Å [SbO₄Se₄ square antiprism]", "O": "4 Sb at 2.25 Å", "Se1": "4 Cr at 2.62 Å", "Se2": "1 Cr at 2.49 Å and 4 Sb at 2.99 Å"}, "shortest_distances_of_other_pairs_Å": {"Sb–Sb": 3.66, "Cr–Cr": 3.71}, "lowest_mixture_of_other_formulas": [{"formula": "Sb2Se3", "space_group": "Pnma", "share_of_atoms": 0.562, "formation_energy_eV_per_atom": -0.287, "structure_is_from": "the Materials Project"}, {"formula": "Cr2O3", "space_group": "R-3c", "share_of_atoms": 0.25, "formation_energy_eV_per_atom": -2.435, "structure_is_from": "the Materials Project"}, {"formula": "CrSbO4", "space_group": "I4_1md", "share_of_atoms": 0.15, "formation_energy_eV_per_atom": -1.955, "structure_is_by_analogy": true}, {"formula": "Se", "share_of_atoms": 0.037}], "energy_above_that_mixture_meV_per_atom": 373}, "structure": {"cell": {"a": 3.708, "c": 20.84}, "sites": [["Cr", "2a", 0, 0, 0], ["Sb", "4e", 0, 0, 0.3113], ["O", "4d", 0, 0.5, 0.25], ["Se", "2b", 0, 0, 0.5], ["Se", "4e", 0, 0, 0.1193]], "relaxed_in": "r²SCAN", "before_relaxation": {"source": "a calculated one, made by putting other elements into a structure from the Materials Project or the Crystallography Open Database and relaxing it with the learned potential PET-OMat", "space_group": "I4/mmm", "cell": {"a": 3.746, "c": 20.831}, "sites": [["Cr", "2a", 0, 0, 0], ["Sb", "4e", 0, 0, 0.3113], ["O", "4d", 0, 0.5, 0.25], ["Se", "2b", 0, 0, 0.5], ["Se", "4e", 0, 0, 0.1174]]}}, "notes_on_the_results": {"notes": ["Through its 6 Se, Cr shares edges with 4 Cr, and corners with 4 Cr (Cr–Se–Cr 180°) and 8 Sb. Through its 4 O and 4 Se, Sb shares faces with 4 Sb, edges with 4 Sb, and corners with 4 Cr and 4 Sb.", "The formation energy is relative to antiferromagnetic bcc Cr, rhombohedral Sb, O₂ molecules and trigonal Se.", "In its magnetic order, a distortion strains the crystal by up to 0.4% and shifts atoms by up to 0.03 Å, which is averaged out in the structure that is given."]}, "run_times": {"relaxation_and_ground_state": ["r²SCAN single point, 11 runs: from 9 s (8 atoms, 256 k-points, light settings) to 25 s (8 atoms, 675 k-points, spin-polarised) on 4 vCPUs (AMD EPYC), summing to 2.7 min.", "r²SCAN single point, 10 runs (spin-polarised): from 8 s (16 atoms, 64 k-points, light settings) to 87 s (32 atoms, 288 k-points) on 16 vCPUs (AMD EPYC), summing to 4.0 min.", "r²SCAN relaxation, 3 runs (spin-polarised, 5 steps): from 11 s (8 atoms, 256 k-points) to 99 s (32 atoms, 288 k-points) on 16 vCPUs (AMD EPYC), summing to 2.5 min.", "r²SCAN single point with band energies (32 atoms, 288 k-points, bands at 90 k-points, spin-polarised): 2.1 min on 16 vCPUs (AMD EPYC).", "r²SCAN single point with density of states (32 atoms, 48 k-points, 384-point k-mesh for the density of states, spin-polarised): 55 s on 16 vCPUs (AMD EPYC).", "r²SCAN+SOC single point with density of states (32 atoms, 48 k-points, 384-point k-mesh for the density of states): 3.2 min on 16 vCPUs (AMD EPYC).", "Together these used 3.6 vCPU-hours."]}}